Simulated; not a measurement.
{"step": "SiCl3I* → SiCl3* + I*", "face": "CoSi₂(111)", "about": "Part of a network of reactions for the thermal atomic layer deposition of CoSi2 on itself. The slab was cut from the crystal at rev-vdW-DF2's lattice (a = 5.349 Å), and is 10.7 Å thick, with its lowest 50% of atoms held and Si outermost. In rev-vdW-DF2 it had the lowest surface energy of 18 endings of 9 low-index faces that aren't polar, each in its smallest cell, at chemical potentials midway between those of the film's equilibria with its two neighbouring solids. In rev-vdW-DF2's tests of this slab with Cl, CO and an adatom, a finer k-mesh than the energies' moved an energy of adsorption by up to 0.02 eV (1.6%), a wider cell (where the site was the same) by 0.01 eV (1.2%), and more held layers by 0.09 eV (7.5%), where the percentages are of those energies' mean size.", "method": "Plane-wave PAW DFT in our DFT code. rev-vdW-DF2 made the structures and vibrations, from starts that learned potentials proposed, and r²SCAN+rVV10, optB88-vdW and RPBE are single points on those structures. optB88-vdW is close kin to rev-vdW-DF2, so their agreement shows little, and RPBE has no dispersion, so it binds large fragments too weakly. A star marks what is adsorbed. Each fragment is alone in its cell on a clean face, where a film that grows is crowded and rough. Energies are electronic, with no zero-point energy unless they say so. The slab is Co36Si72, with its lowest 54 atoms held, in a cell of 1.12 nm² by 30 Å, with a dipole correction. Its k-mesh is 2×2 shifted for structures and 3×3 shifted for energies, which are extrapolated from a Gaussian smearing of 0.2 eV. Each energy had a search for lower electronic states. rev-vdW-DF2's also tested for a magnet, and the other methods have spin only where it found one. Wavenumbers are with the slab held still, so by the reduced mass the stretch of a bond to one of its atoms is too low, by up to about half where that atom is much the lighter. Reactants and products are each at their lowest found, and apart, from runs that aren't among those timed here. For a metal complex that any cycle doses, a whole silane, H2, O2, O3 and N2O, that is only among the forms in which it lands from the gas. Free molecules and solids were relaxed in rev-vdW-DF2 too, in cells and meshes of their own, and each method has one cutoff for them and the slab. Atoms count as bonded within 1.22 times the sum of their covalent radii plus 0.1 Å, and hollows of different stacking aren't told apart.", "search": "The learned potential PET-MAD began 18 scans and 40 guesses with the bonds half made, and refined the lowest, which it also tried at 24 other places. Another learned potential climbed from 32 copies of the lowest tops. DFT tried 3 of the lowest paths, and a lower one may exist. Moves between sites and conformers are taken to be faster than the step. One calculator jumped between all these structures, which is the likely cause of any warning on its trajectory's energy.", "known_errors": ["Against 15 barriers of small molecules on Ru, Rh, Ir and NiAl, derived from measurements (three are those of functionals that match molecular beams, one of them RPBE), the mean absolute error was 0.41 eV (46% of the mean size) in rev-vdW-DF2, 0.50 (55%) in r²SCAN+rVV10, 0.35 (39%) in optB88-vdW and 0.16 (18%) in RPBE. On average rev-vdW-DF2 put the 7 from the gas 0.56 eV (77%) too low, the 5 splittings on the surface 0.29 eV (31%) too low and the 3 recombinations 0.28 eV (22%) too high. In rev-vdW-DF2, 29 differences between them of over 0.2 eV (0.87 on average) were 58% off, and 86% had the right sign. So rev-vdW-DF2 missed our pass mark (0.2 eV and 25%, with differences under 50% off and 85% right in sign). RPBE met it. Trends between faces are barely tested. No measured case had a halogen, a precursor or a large ligand, or was on Mo or a silicide.", "A random 162 steps were searched again on PET-MAD alone, about three times as hard and from another seed. In rev-vdW-DF2 its top was over 0.1 eV lower (about 14% of a typical barrier) in 24, and that much higher in 11. Only 10 of the lower ones were converged saddles that lead to the products, and those were at most 0.5 eV lower.", "As a test of the program alone, VASP made r²SCAN+rVV10 single points on the same structures for 1099 steps of smaller fragments without spin. Its barriers differed from our DFT code's by a mean 0.004 eV (0.6% of their mean size), and by at most 0.03."], "outcome": "The top is a saddle that was converged on DFT's forces, with a negative curvature along its mode. DFT relaxations from its two sides gave the structures before and after it. Those could stop at 0.05 eV/Å, so either may be a shelf and no true minimum.", "top_above_the_reactants_eV": {"rev-vdW-DF2": 0.48, "r²SCAN+rVV10": 0.48, "optB88-vdW": 0.59, "RPBE": 0.75, "range": "0.27 eV, 47% of their mean size (0.11 eV without RPBE)"}, "top_above_the_free_molecule_eV": {"rev-vdW-DF2": 0.0, "r²SCAN+rVV10": -0.02, "optB88-vdW": -0.02, "RPBE": 1.01, "range": "1.03 eV, 392% of their mean size (0.02 eV without RPBE)", "signs": "too near zero to tell"}, "reaction_energy_eV": {"rev-vdW-DF2": -1.39, "r²SCAN+rVV10": -1.58, "optB88-vdW": -1.23, "RPBE": -0.89, "range": "0.69 eV, 54% of their mean size (0.35 eV without RPBE)", "signs": "agree"}, "rates": {"about": "By transition-state theory, at kT/h over the highest in free energy of the top and the two sides, with no tunnelling, diffusion or count of equivalent paths. Where two fragments meet, a constant is per site, and is to be multiplied by both coverages. The adsorbate's atoms vibrate harmonically on a rigid slab, with imaginary modes and those under 50 cm⁻¹ raised to that, which understates the entropy of what is loosely bound.", "°C": [200, 300, 400], "forward": {"rev-vdW-DF2_zero_point_change_to_the_top_eV": -0.02, "rev-vdW-DF2_prefactor_over_the_top_at_300_°C_per_s": "4.1e+12", "log10_rate_constant_per_s": {"rev-vdW-DF2": [7.7, 8.6, 9.2], "r²SCAN+rVV10": [7.7, 8.6, 9.2], "optB88-vdW": [6.6, 7.7, 8.4], "RPBE": [4.8, 6.2, 7.2], "range": [2.9, 2.4, 2.0], "range_without_RPBE": [1.1, 0.9, 0.8]}}, "backward": {"rev-vdW-DF2_zero_point_change_to_the_top_eV": -0.01, "rev-vdW-DF2_prefactor_over_the_top_at_300_°C_per_s": "5.3e+12", "log10_rate_constant_per_s": {"rev-vdW-DF2": [-7.1, -3.7, -1.2], "r²SCAN+rVV10": [-9.1, -5.3, -2.6], "optB88-vdW": [-6.6, -3.2, -0.8], "RPBE": [-4.7, -1.6, 0.5], "range": [4.4, 3.7, 3.1], "range_without_RPBE": [2.5, 2.1, 1.8]}}, "from_the_gas": {"about": "Of an ideal gas that is trapped at every collision, and then either leaves or takes this step, on 15 sites a nm².", "collisions_per_site_and_s_at_10_Pa": [5000.0, 4500.0, 4200.0], "log10_chance_per_collision": {"rev-vdW-DF2": [-4.5, -4.3, -4.2], "r²SCAN+rVV10": [-4.3, -4.2, -4.0], "optB88-vdW": [-4.3, -4.2, -4.0], "RPBE": [-15.3, -13.2, -11.7], "range": [11.0, 9.0, 7.7], "range_without_RPBE": [0.2, 0.1, 0.2]}}}, "in_rev-vdW-DF2": {"apart": {"SiCl3I*": "no bond to the slab", "SiCl3*": "Si to 1 Co", "I*": "I to 1 Co and 1 Si"}, "along_the_path": {"before": {"eV_against_the_top_on_the_structures_mesh": -0.2, "parting_Si2–I5_Å": 2.53, "bonded": "I to 1 Co and 1 Si"}, "top": {"eV_against_the_top_on_the_structures_mesh": 0.0, "parting_Si2–I5_Å": 2.78, "bonded": "I to 1 Co and 2 Si"}, "after": {"eV_against_the_top_on_the_structures_mesh": -1.24, "parting_Si2–I5_Å": 3.61, "bonded": "Si to 1 Si; I to 1 Co and 1 Si"}}, "at_the_top": {"bonds_to_the_slab_Å": {"I5–Co(s)": [2.6], "I5–Si(s)": [2.9, 3.1]}, "own_bonds_Å": {"Cl1–Si2": 2.07, "Si2–Cl3": 2.07, "Si2–Cl4": 2.08, "Si2–I5": 2.78}, "bader_charge_e": -0.14, "bader_charges_e": {"Cl1": -0.72, "Si2": 2.13, "Cl3": -0.72, "Cl4": -0.71, "I5": -0.13}, "work_function_eV": {"clean": 5.15, "with_it": 5.15}, "d_band_centre_of_the_bonded_atoms_when_clean_eV": -1.26, "largest_move_of_a_slab_atom_Å": 0.2, "wavenumbers_cm-1": "83i 20 26 35 41 65 80 82 125 147 175 234 423 512 536", "structure_Å": "Cl1 0.00 0.00 3.08; Si2 1.40 1.52 3.21; Cl3 0.46 3.35 3.24; Cl4 2.21 1.28 5.11; I5 3.94 1.61 2.09; Co(s) 3.77 2.01 -0.48; Si(s) 1.78 0.86 0.00; Si(s) 5.80 0.88 -0.02"}}, "notes": ["SiCl3I* is taken as it lands from the gas, with no full bond from its Si to the slab. A form with one may be much lower, and may be the one in which it lands on another face.", "In RPBE the reactant lies above the free molecule at this structure, so that method's rates here mean little."], "run_times": ["a search for a fragment's poses with the learned potential PET-MAD (113 atoms): 638 s on 16 vCPUs (AMD EPYC).", "a search for a step's saddles with the learned potential PET-MAD (113 atoms): 2,187 s on 16 vCPUs (Intel Xeon).", "rev-vdW-DF2 search for a saddle and its ends in our DFT code, with the learned potential PET-MAD choosing the steps, 2 runs (113 atoms): 560 to 681 s each on 16 vCPUs (AMD EPYC).", "rev-vdW-DF2 relaxation of a slab in our DFT code (108 atoms): 32 s on 16 vCPUs (AMD EPYC).", "rev-vdW-DF2 single point on a slab in our DFT code, with a search for lower electronic states, 3 runs (108 to 113 atoms): 27 to 418 s each on 16 vCPUs (AMD EPYC).", "r²SCAN+rVV10 single point on a slab in our DFT code, with a search for lower electronic states, 2 runs (108 to 113 atoms): 159 to 171 s each on 16 vCPUs (AMD EPYC).", "optB88-vdW single point on a slab in our DFT code, with a search for lower electronic states, 2 runs (108 to 113 atoms): 43 to 65 s each on 16 vCPUs (AMD EPYC).", "RPBE single point on a slab in our DFT code, with a search for lower electronic states, 2 runs (108 to 113 atoms): 38 to 44 s each on 16 vCPUs (AMD EPYC).", "searches for saddles and their ends with a learned potential, and not DFT (113 atoms): 25 s on one shared H100.", "rev-vdW-DF2 force constants of an adsorbate by finite differences in our DFT code (113 atoms): 446 s on 16 vCPUs (AMD EPYC)."]}